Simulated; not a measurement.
{"formula": "Ce2TeSe3", "space_group": "Pma2", "property": "electric field gradients and quadrupole couplings", "method": {"name": "r²SCAN+rVV10", "program": "dft", "known_error": "In our tests on 74 crystals, none a known magnet or with a U, 83 quadrupole couplings lay typically 10% from the measured ones, but small ones can be far off, and in four salts with nearly degenerate d orbitals Fe's Mössbauer splittings were mostly 1.6 to 3 times too large."}, "notes": ["The gradients are for atoms at rest. Vzz is the tensor's principal value of largest size. A site's number counts its element's sites in the structure's order.", "Spin–orbit coupling is left out, which can move the gradients at and beside Ce and Te. In our tests it moved some heavy elements' by next to nothing, and Bi's in Bi₂Se₃ by over half.", "The gradients are those of the magnetic state, whose order, uneven filling of the orbitals or slight distortion can give a site a gradient or an asymmetry that the structure's symmetry forbids. Where it makes a site's atoms differ, the largest is given.", "The remaining notes are on the crystal's structure and ground state.", "r²SCAN leaves the 4f electron of trivalent Ce at the Fermi level, which can make an insulator a metal. A partly filled 4f shell has several states in r²SCAN, and a calculation can end in one that is up to 0.1 eV per atom above the lowest.", "r²SCAN+rVV10 can give a metal moments that are too large, or that the real one lacks, and can choose the wrong order."], "caution": "Some of these results are doubtful; see the notes after them.", "values": {"sites": {"Ce1": {"Vzz_1e21_V_per_m2": null}, "Ce2": {"Vzz_1e21_V_per_m2": null}, "Te": {"Vzz_1e21_V_per_m2": 70.8, "asymmetry": 0.01}, "Se1": {"Vzz_1e21_V_per_m2": -5.98, "asymmetry": 0.53, "Vzz_axis": "along c (towards a neighbouring Ce)"}, "Se2": {"Vzz_1e21_V_per_m2": -6.36, "asymmetry": 0.06, "Vzz_axis": "towards a neighbouring Ce"}, "Se3": {"Vzz_1e21_V_per_m2": -17.4, "asymmetry": 0.54, "Vzz_axis": "along c"}}}, "structure": {"cell": {"a": 8.614, "b": 4.271, "c": 8.658}, "sites": [["Ce", "2a", 0, 0, 0], ["Ce", "2c", 0.25, 0.4763, 0.428], ["Te", "2b", 0, 0.5, 0.7146], ["Se", "2a", 0, 0, 0.3479], ["Se", "2c", 0.25, 0.4895, 0.079], ["Se", "2c", 0.25, 0.9208, 0.7122]], "relaxed_in": "r²SCAN+rVV10", "starting_structure": "a calculated one from the Open Quantum Materials Database"}, "ground_state": {"method": "r²SCAN+rVV10", "program": "dft", "energy_above_hull_meV_per_atom": 35, "magnetic_order": "ferromagnetic", "kind_of_order_is_decided_in_this_method": false}, "notes_on_the_results": {"notes": ["In 10²¹ V/m², Vzz comes out as +2.34 (asymmetry 0.24) at Ce1 and −4.44 (asymmetry 0.82) at Ce2. That isn't given as a value, since the f shell may be partly filled, and this calculation can't be relied on for which of its orbitals are filled.", "By Löwdin's projections, Se1's p orbital along the axis of Vzz holds 1.60 electrons, and the two across it 1.55 each on average; Se2's p orbital along the axis of Vzz holds 1.60 electrons, and the two across it 1.54 each on average; Se3's p orbital along the axis of Vzz holds 1.61 electrons, and the two across it 1.40 each on average. These counts move charge from anions to cations, so they compare only between sites with like neighbours, and to about 0.03 electron. In our tests such counts followed large changes of a gradient, but not always those of about 10%.", "At Te, a coarser mesh of k-points may change the gradient by up to a quarter, or by 0.04 × 10²¹ V/m² where it is small.", "Where the asymmetry is near 1, Vzz's sign and axis say little.", "The remaining notes are on the crystal's structure and ground state.", "The crystal's relaxation began in space group Pc with 12 atoms in the primitive cell, and ended within 0.03 Å of the higher symmetry of space group Pma2.", "The magnetic order is undecided, since the lowest states are too close to rank with confidence."]}, "run_times": {"this_property": ["r²SCAN+rVV10 single point with electric field gradients, with its SCF unconverged (12 atoms, 576 k-points, spin-polarised): 18 min on 16 vCPUs (AMD EPYC).", "r²SCAN+rVV10 single point with electric field gradients (12 atoms, 576 k-points, spin-polarised): 18 min on 32 vCPUs (AMD EPYC).", "r²SCAN+rVV10 single point with electric field gradients (12 atoms, 256 k-points, spin-polarised): 31 min on 16 vCPUs (AMD EPYC).", "r²SCAN+rVV10 single point (12 atoms, 256 k-points, spin-polarised): 35 min on 16 vCPUs (AMD EPYC).", "Together these used 32 vCPU-hours."]}}